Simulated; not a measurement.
{"formula": "La2Pd4Ge3Bi", "space_group": "P-4m2", "property": "Bader charges", "method": {"name": "r²SCAN, with Bader's analysis of the density", "program": "our DFT code", "known_error": "In our tests on over 100 crystals, our DFT code's and VASP's mean charges of an element differed by 0.01 e in the median, and by about 0.3 e at most, in perchlorates, where our DFT code's match a calculation with all the electrons."}, "notes": ["Sites are numbered by element in the order of the structure's list, and are given only where an element's atoms differ by 0.05 e or more.", "A Bader charge is not an oxidation state: in a salt it's usually smaller, and in an alloy it also counts how the atoms share the space.", "Our own script averages the atoms' charges, and gives any maximum of the density on a bond between two like atoms of a non-metal or metalloid to those atoms.", "Electrons between the atoms, as in an electride, count as an atom's unless the density has a maximum there.", "The values leave out spin–orbit coupling."], "structure": {"cell": {"a": 4.425, "c": 10.638}, "sites": [["La", "2g", 0, 0.5, 0.2341], ["Pd", "1a", 0, 0, 0], ["Pd", "1b", 0.5, 0.5, 0], ["Pd", "2g", 0, 0.5, 0.6502], ["Ge", "1c", 0.5, 0.5, 0.5], ["Ge", "2g", 0, 0.5, 0.881], ["Bi", "1d", 0, 0, 0.5]], "relaxed_in": "r²SCAN", "starting_structure": "a calculated one from the Alexandria database"}, "values": {"mean_charges_e": {"La": 1.62, "Pd": -0.73, "Ge": -0.13, "Bi": 0.06}, "charges_of_unlike_sites_e": {"Pd1": -0.65, "Pd2": -0.65, "Pd3": -0.81, "Ge1": -0.19, "Ge2": -0.1}, "mean_basin_volumes_Å3": {"La": 22.4, "Pd": 20.8, "Ge": 18.7, "Bi": 24.4}}, "ground_state": {"method": "r²SCAN", "program": "our DFT code", "energy_above_hull_meV_per_atom": 62, "magnetic_order": "none"}, "run_times": {"this_property": ["Our DFT code, r²SCAN single point with Bader charges (10 atoms, 432 k-points): 44 s on 4 vCPUs (AMD EPYC)."]}}